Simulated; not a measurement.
{"formula": "LiOsO2F2", "space_group": "P2_1/c", "property": "electric field gradients and quadrupole couplings", "method": {"name": "r²SCAN", "program": "dft", "known_error": "These runs use the DFT code's usual PAW data, as the ground state did."}, "notes": ["The gradients are for atoms at rest. Vzz is the tensor's principal value of largest size. A coupling is the size of eQVzz/h, for the isotope's tabulated quadrupole moment Q (Stone, IAEA, INDC(NDS)-0833, 2021). A site's number counts its element's sites in the structure's order.", "Spin–orbit coupling is left out, which can move the gradients at and beside Os. In our tests it moved some heavy elements' by next to nothing, and Bi's in Bi₂Se₃ by over half.", "We haven't compared a gradient at Os with measurement, so the known error doesn't cover it.", "The gradients are those of the magnetic state, whose order, uneven filling of the orbitals or slight distortion can give a site a gradient or an asymmetry that the structure's symmetry forbids. Where it makes a site's atoms differ, the largest is given. An NQR line leaves out the hyperfine field of that order, which would split it.", "The gradient at Os depends on how its open d shell is filled, which spin–orbit coupling, left out here, can change. In our tests on four salts of Fe with nearly degenerate d orbitals, the splittings were mostly 1.6 to 3 times too large.", "The remaining notes are on the crystal's structure and ground state.", "With spin–orbit coupling a gap in r²SCAN is usually too narrow, so it needn't be nearer the real one than the gap without.", "The magnetic orders were compared without spin–orbit coupling, which is strong on Os, and can change which is lowest.", "r²SCAN can choose the wrong magnetic order, or give one to a crystal that really has none."], "caution": "The crystal's structure or ground state is in some doubt; see the notes after the results.", "structure": {"cell": {"a": 7.455, "b": 4.978, "c": 7.079, "beta": 101.98}, "sites": [["Li", "4e", 0.1448, 0.2321, 0.3478], ["Os", "4e", 0.3346, 0.7401, 0.1975], ["O", "4e", 0.3134, 0.6092, 0.939], ["O", "4e", 0.448, 0.0737, 0.8072], ["F", "4e", 0.0925, 0.5642, 0.1934], ["F", "4e", 0.1931, 0.0646, 0.0905]], "relaxed_in": "r²SCAN", "starting_structure": "a guess, made by putting other elements into another crystal's structure, and relaxing or resizing it with learned potentials"}, "values": {"sites": {"Li": {"Vzz_1e21_V_per_m2": 0.054, "asymmetry": 0.27, "isotope": "7Li", "quadrupole_coupling_size_MHz": 0.052, "highest_NQR_line_MHz": 0.026}, "Os": {"Vzz_1e21_V_per_m2": -21.5, "asymmetry": 0.14, "Vzz_axis": "towards a neighbouring O", "isotope": "189Os", "quadrupole_coupling_size_MHz": 448, "highest_NQR_line_MHz": 225}, "O1": {"Vzz_1e21_V_per_m2": 6.8, "asymmetry": 0.38, "isotope": "17O", "quadrupole_coupling_size_MHz": 4.21, "highest_NQR_line_MHz": 1.23}, "O2": {"Vzz_1e21_V_per_m2": 7.56, "asymmetry": 0.39, "isotope": "17O", "quadrupole_coupling_size_MHz": 4.68, "highest_NQR_line_MHz": 1.36}, "F1": {"Vzz_1e21_V_per_m2": 12.1, "asymmetry": 0.43}, "F2": {"Vzz_1e21_V_per_m2": 12.0, "asymmetry": 0.22}}}, "ground_state": {"method": "r²SCAN", "program": "dft", "energy_above_hull_meV_per_atom": 9, "magnetic_order": "antiferromagnetic"}, "notes_on_the_results": {"notes": ["Among the atoms of Os, Vzz lies along 2 different directions.", "By Löwdin's projections in the DFT code, Os's d orbitals hold 5.69 electrons, and dxy + dx²−y² − (dxz + dyz)/2 − dz² is −0.05, with z along the axis of Vzz. These counts move charge from anions to cations, so they compare only between sites with like neighbours, and to about 0.03 electron. A positive imbalance makes Vzz more positive, but uneven p orbitals, which aren't counted, often outweigh it.", "The remaining notes are on the crystal's structure and ground state.", "The crystal lies 9 meV per atom above another structure of this formula, one from our own calculations in space group I4_1md.", "The ground state's band edges weren't searched for again with spin–orbit coupling, so its gap with that may be too wide.", "Without a U, the gap in r²SCAN of a compound with moments on an open d shell can be several times too narrow."]}, "run_times": {"this_property": ["r²SCAN single point with electric field gradients (48 atoms, 80 k-points, spin-polarised): 66 s on 16 vCPUs (Intel Xeon).", "r²SCAN single point (48 atoms, 80 k-points, spin-polarised): 2.7 min on 16 vCPUs (Intel Xeon).", "Together these used 61 vCPU-minutes."]}}